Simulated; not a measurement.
{"formula": "C11H20N2O2", "space_group": "Pc", "property": "relaxed structure and formation energy", "method": {"name": "r²SCAN+rVV10", "program": "dft", "known_error": "On molecular and organic crystals with hydrogen in our tests, none with a Hubbard U, it put 14 formation energies 0.1 eV per atom below their measured enthalpies, and made volumes 5% too small, on average. Its competing phases and elements may have used any of our builds. Put on one zero, their energies agreed within 0.13 meV per atom in nine of ten, but about one magnetic run in fifty ended in another state."}, "notes": ["The hull is built from a list of measured and predicted phases of these elements, in the same method. Most of those were relaxed by a learned potential and then loosely by DFT, which in a few left the potential's cell as it was.", "The formation energy leaves out zero-point energy, which matters with so much hydrogen, and in our tests those of compounds rich in N–H bonds lay 0.06 to 0.19 eV per atom below their measured enthalpies.", "The cohesive energy is relative to free atoms, and not to free molecules.", "An organic compound can lie far above the hull and still keep, since its bonds change only over high barriers.", "The groups are judged by their atoms' distances, and leave out bonds to metals.", "A label such as C1 counts that element's sites, in the structure's order.", "The formation energy is relative to graphite, H₂ molecules, O₂ molecules and N₂ molecules.", "Our list of phases has no other structure of this formula, so none was compared.", "In a crystal of molecules, the gap in r²SCAN+rVV10 was typically 35 to 45% narrower than by G₀W₀ in our tests."], "values": {"formation_energy_eV_per_atom": -0.287, "energy_above_hull_meV_per_atom": 75, "cohesive_energy_eV_per_atom": 4.48, "band_gap_eV": 4.91, "gap_is_direct": true, "least_direct_gap_eV": 4.91, "density_g_per_cm3": 1.19, "volume_Å3_per_atom": 8.43, "magnetic_order": "none", "covalent_groups_of_non_metals_per_formula_unit": {"C11H20N2O2": 1}, "dimensions_of_bonding": 0, "is_polar": true, "nearest_neighbours_Å": {"H–N": 1.02, "C–H": 1.09, "C–O": 1.22, "C–N": 1.35}, "neighbours": {"C1 and C11": "3 H at 1.09 Å and 1 C at 1.52 Å", "C2, C3, C4, C8, C9 and C10": "2 H at 1.09 to 1.10 Å (106 to 107° apart) and 2 C at 1.52 to 1.54 Å (C–C–C 111 to 116°)", "C5": "1 O at 1.22 Å, 1 N at 1.35 Å (O–C–N 125°) and 1 C at 1.52 Å", "C6": "1 N at 1.46 Å and 3 C (1 at 1.52, 1 at 1.53 and 1 at 1.54 Å)", "C7": "1 O at 1.22 Å and 2 N at 1.35 and 1.40 Å", "H1, H2, H3, H4, H5, H6, H7, H10, H11, H12, H13, H14, H15, H16, H17, H18, H19 and H20": "1 C at 1.09 to 1.10 Å", "H8": "1 N at 1.03 Å, facing 1 O at 1.72 Å (N–H···O 175°)", "H9": "1 N at 1.02 Å, facing 1 O at 1.84 Å (N–H···O 157°)", "O1 and O2": "1 C at 1.22 Å", "N1 and N2": "1 H at 1.02 to 1.03 Å and 2 C at 1.35 to 1.46 Å (C–N–C 112 to 113°)"}, "lowest_mixture_of_other_formulas": [{"formula": "NH3·H2O", "space_group": "Pbca", "share_of_atoms": 0.4, "formation_energy_eV_per_atom": -0.675}, {"formula": "CH4", "space_group": "I-43m", "share_of_atoms": 0.357, "formation_energy_eV_per_atom": -0.258, "structure_is_from": "the Materials Project"}, {"formula": "C", "share_of_atoms": 0.243}], "energy_above_that_mixture_meV_per_atom": 75}, "structure": {"cell": {"a": 9.211, "b": 9.469, "c": 7.432, "beta": 114.37}, "sites": [["C", "2a", 0, 0.0559, 0], ["C", "2a", 0.0068, 0.3713, 0.4296], ["C", "2a", 0.1381, 0.3273, 0.6272], ["C", "2a", 0.2879, 0.2844, 0.6025], ["C", "2a", 0.396, 0.1257, 0.9], ["C", "2a", 0.4335, 0.249, 0.7942], ["C", "2a", 0.4454, 0.3173, 0.1027], ["C", "2a", 0.5772, 0.2179, 0.7463], ["C", "2a", 0.72, 0.1504, 0.9119], ["C", "2a", 0.8657, 0.1496, 0.8637], ["C", "2a", 0.8484, 0.4057, 0.4383], ["H", "2a", 0.0423, 0.0888, 0.1542], ["H", "2a", 0.0486, 0.4634, 0.3754], ["H", "2a", 0.102, 0.0571, 0.9611], ["H", "2a", 0.0963, 0.24, 0.6906], ["H", "2a", 0.1646, 0.4157, 0.7309], ["H", "2a", 0.2645, 0.1913, 0.5072], ["H", "2a", 0.3236, 0.3689, 0.5287], ["H", "2a", 0.3879, 0.1107, 0.1778], ["H", "2a", 0.4774, 0.4617, 0.909], ["H", "2a", 0.5364, 0.1503, 0.6152], ["H", "2a", 0.6117, 0.3188, 0.703], ["H", "2a", 0.6903, 0.0414, 0.9343], ["H", "2a", 0.748, 0.2064, 1.0516], ["H", "2a", 0.7598, 0.4398, 0.2945], ["H", "2a", 0.7993, 0.314, 0.4832], ["H", "2a", 0.8291, 0.1137, 0.711], ["H", "2a", 0.9079, 0.2584, 0.868], ["H", "2a", 0.8615, 0.4905, 0.5438], ["H", "2a", 0.9896, 0.2873, 0.3211], ["H", "2a", 0.9599, 0.0536, 0.4906], ["O", "2a", 0.3602, 0.005, 0.8386], ["O", "2a", 0.454, 0.3858, 0.2463], ["N", "2a", 0.4073, 0.1733, 0.0767], ["N", "2a", 0.4696, 0.3591, 0.944]], "relaxed_in": "r²SCAN+rVV10", "before_relaxation": {"source": "a measured one from the Crystallography Open Database", "space_group": "Pc", "cell": {"a": 9.307, "b": 9.578, "c": 7.512, "beta": 113.73}, "sites": [["C", "2a", 0, 0.0851, 0], ["C", "2a", 0.0055, 0.3618, 0.4246], ["C", "2a", 0.139, 0.3269, 0.6149], ["C", "2a", 0.2857, 0.2814, 0.5889], ["C", "2a", 0.3936, 0.128, 0.8869], ["C", "2a", 0.4293, 0.2483, 0.7789], ["C", "2a", 0.444, 0.3196, 0.085], ["C", "2a", 0.5711, 0.2151, 0.7326], ["C", "2a", 0.7201, 0.1695, 0.9031], ["C", "2a", 0.8504, 0.1355, 0.8426], ["C", "2a", 0.8557, 0.4103, 0.431], ["H", "2a", 0.0231, 0.1403, 0.1149], ["H", "2a", 0.0415, 0.4337, 0.3613], ["H", "2a", 0.0841, 0.0938, 0.9576], ["H", "2a", 0.1064, 0.2527, 0.6783], ["H", "2a", 0.1634, 0.4082, 0.699], ["H", "2a", 0.2606, 0.1989, 0.5071], ["H", "2a", 0.3146, 0.3546, 0.5205], ["H", "2a", 0.3924, 0.1269, 0.1494], ["H", "2a", 0.491, 0.4434, 0.9079], ["H", "2a", 0.5415, 0.1417, 0.6354], ["H", "2a", 0.5954, 0.2973, 0.6746], ["H", "2a", 0.6971, 0.0881, 0.9638], ["H", "2a", 0.7537, 0.2437, 0.9991], ["H", "2a", 0.7921, 0.4542, 0.3097], ["H", "2a", 0.8003, 0.3319, 0.4522], ["H", "2a", 0.8136, 0.0645, 0.7422], ["H", "2a", 0.8737, 0.2184, 0.7847], ["H", "2a", 0.8779, 0.4762, 0.535], ["H", "2a", 0.9829, 0.2795, 0.3426], ["H", "2a", 0.9887, 0.011, 0.5283], ["O", "2a", 0.3605, 0.008, 0.8284], ["O", "2a", 0.454, 0.3867, 0.2258], ["N", "2a", 0.4061, 0.1772, 0.0626], ["N", "2a", 0.4626, 0.3605, 0.9241]]}}, "measured": ["Measured at 150 K: a = 9.307 Å, b = 9.578 Å, c = 7.512 Å and β = 113.73° (Chattopadhyay et al., Crystal Growth & Design, 2010; COD 4501917). The relaxed volume is 3.7% smaller. In the measured cell, the relaxed fractional coordinates put every atom but H within 0.30 Å of its measured place, and every H within 0.63 Å. A measured place of H is often rough, above all where it was found with X-rays, which hardly see H and put it too near the atom that it is bonded to."], "notes_on_the_results": {"notes": ["DFT reaches this structure both by itself and after a learned potential has taken the relaxation's first steps. No distortion of lower symmetry was looked for, except any that an order of spins or orbitals brings, so the crystal may be unstable against one.", "The strongest bonds, judged by their lengths, form separate C₁₁H₂₀O₂N₂ groups, and the shortest contact between those is H–O at 1.72 Å. Between atoms other than H it is O–N at 2.74 Å.", "No moments survive from a start with parallel spins.", "The band gap is direct, at the zone-boundary point k = (0.5, 0, 0). The conduction bands are as low at Γ, to within 0.01 eV. Here k is in the reciprocal axes of the conventional cell."]}, "run_times": {"relaxation_and_ground_state": ["The learned potential PET-MAD, first guess at the structure, which DFT may not use (70 atoms): 34 s on 4 vCPUs (Intel Xeon).", "r²SCAN+rVV10 single point, 2 runs (70 atoms, 20 k-points, spin-polarised): 25 to 26 s each on 16 vCPUs (AMD EPYC).", "r²SCAN+rVV10 relaxation, 3 runs (70 atoms): from 30 s (12 k-points, 12 steps) to 52 s (20 k-points, 12 steps) on 16 vCPUs (AMD EPYC), summing to 1.9 min.", "r²SCAN+rVV10 single point with band energies, 2 runs (70 atoms, 20 k-points): 28 s (bands at 35 k-points) and 32 s (bands at 54 k-points) on 16 vCPUs (AMD EPYC).", "Together these used 62 vCPU-minutes."]}}